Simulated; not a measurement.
{"formula": "Ba2FePtO6", "space_group": "R-3m", "property": "Bader charges", "method": {"name": "r²SCAN+U (U = 2.5 eV on Fe), with Bader's analysis of the density", "program": "our DFT code", "known_error": "In our tests on over 100 crystals, our DFT code's and VASP's mean charges of an element differed by 0.01 e in the median, and by about 0.3 e at most, in perchlorates, where our DFT code's match a calculation with all the electrons."}, "notes": ["Sites are numbered by element in the order of the structure's list, and are given only where an element's atoms differ by 0.05 e or more.", "A Bader charge is not an oxidation state: in a salt it's usually smaller, and in an alloy it also counts how the atoms share the space.", "Our own script averages the atoms' charges, and gives any maximum of the density on a bond between two like atoms of a non-metal or metalloid to those atoms.", "Electrons between the atoms, as in an electride, count as an atom's unless the density has a maximum there.", "The values leave out spin–orbit coupling.", "The remaining notes are on the crystal's structure and ground state.", "The magnetic orders were compared without spin–orbit coupling, which is strong on Pt, and can change which is lowest.", "r²SCAN+U can choose the wrong magnetic order, or give one to a crystal that really has none."], "caution": "The crystal's structure or ground state is in some doubt; see the notes after the results.", "structure": {"cell": {"a": 5.767, "c": 28.607}, "sites": [["Ba", "6c", 0, 0, 0.1279], ["Ba", "6c", 0, 0, 0.2856], ["Fe", "6c", 0, 0, 0.4059], ["Pt", "3a", 0, 0, 0], ["Pt", "3b", 0, 0, 0.5], ["O", "18h", 0.154, 0.846, 0.4567], ["O", "18h", 0.1635, 0.8365, 0.0402]], "relaxed_in": "r²SCAN+U (U = 2.5 eV on Fe)", "starting_structure": "a calculated one from the Alexandria database"}, "values": {"mean_charges_e": {"Ba": 1.62, "Fe": 1.87, "Pt": 1.73, "O": -1.14}, "charges_of_unlike_sites_e": {"Pt1": 1.76, "Pt2": 1.7, "O1": -1.12, "O2": -1.16}, "mean_basin_volumes_Å3": {"Ba": 22.0, "Fe": 7.4, "Pt": 11.4, "O": 12.4}}, "ground_state": {"method": "r²SCAN+U", "program": "our DFT code", "energy_above_hull_meV_per_atom": 10, "magnetic_order": "ferrimagnetic", "kind_of_order_is_decided_in_this_method": false}, "notes_on_the_results": {"notes": ["The remaining notes are on the crystal's structure and ground state.", "The magnetic order is undecided, since the lowest states are too close to rank with confidence.", "In its magnetic order, a distortion shifts atoms by up to 0.03 Å, which is averaged out in the structure that is given.", "The crystal comes out as a metal with its U, which suits insulators: a U favours moments, and an order of charges or orbitals that would open a gap can be missed.", "Spin–orbit coupling takes the ground state's density of states at the Fermi level from 0.33 to 0.49 per eV per atom."]}, "run_times": {"this_property": ["Our DFT code, r²SCAN+U single point with Bader charges (20 atoms, 392 k-points, spin-polarised): 62 s on 16 vCPUs (AMD EPYC)."]}}